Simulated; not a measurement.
{"formula": "C15H11NO2", "space_group": "P2_1", "property": "relaxed structure and formation energy", "method": {"name": "r²SCAN+rVV10", "program": "dft", "known_error": "On molecular and organic crystals with hydrogen in our tests, none with a Hubbard U, it put 14 formation energies 0.1 eV per atom below their measured enthalpies, and made volumes 5% too small, on average. Its competing phases and elements may have used any of our builds. Put on one zero, their energies agreed within 0.13 meV per atom in nine of ten, but about one magnetic run in fifty ended in another state."}, "notes": ["A learned potential took the relaxation's first steps, and DFT finished it. No distortion of lower symmetry was looked for, except any that an order of spins or orbitals brings, so the crystal may be unstable against one.", "The hull is built from a list of measured and predicted phases of these elements, in the same method. Most of those were relaxed by a learned potential and then loosely by DFT, which in a few left the potential's cell as it was.", "The formation energy leaves out zero-point energy, which matters with so much hydrogen.", "The cohesive energy is relative to free atoms, and not to free molecules.", "An organic compound can lie far above the hull and still keep, since its bonds change only over high barriers.", "The groups are judged by their atoms' distances, and leave out bonds to metals.", "A label such as C1 counts that element's sites, in the structure's order.", "The formation energy is relative to graphite, H₂ molecules, O₂ molecules and N₂ molecules.", "Our list of phases has no other structure of this formula, so none was compared."], "caution": "Some of these results are doubtful; see the notes after them.", "structure": {"cell": {"a": 6.464, "b": 4.823, "c": 17.739, "beta": 97.37}, "sites": [["C", "2a", 0.033, 0.0023, 0.0896], ["C", "2a", 0.0404, 0.678, 0.3814], ["C", "2a", 0.0683, 0.1366, 0.8336], ["C", "2a", 0.0842, 0.821, 0.1507], ["C", "2a", 0.0921, 0.8803, 0.4363], ["C", "2a", 0.1292, 0.3703, 0.2758], ["C", "2a", 0.1617, 0.5, 0.9547], ["C", "2a", 0.185, 0.5945, 0.334], ["C", "2a", 0.2408, 0.7914, 0.7797], ["C", "2a", 0.2656, 0.1339, 0.8777], ["C", "2a", 0.2892, 1.002, 0.4444], ["C", "2a", 0.314, 0.3142, 0.9382], ["C", "2a", 0.3811, 0.7189, 0.3419], ["C", "2a", 0.3881, 0.9206, 0.8469], ["C", "2a", 0.4333, 0.9224, 0.3966], ["H", "2a", -0.0213, 0.9443, 0.4729], ["H", "2a", 0.1136, 0.0838, 0.6248], ["H", "2a", 0.0938, 0.177, 0.3036], ["H", "2a", 0.1492, 0.1503, 0.0768], ["H", "2a", 0.1916, 0.6409, 1.0023], ["H", "2a", 0.2368, 0.8295, 0.1838], ["H", "2a", 0.2581, 0.331, 0.243], ["H", "2a", 0.3297, 0.1612, 0.4868], ["H", "2a", 0.4666, 0.3084, 0.9717], ["H", "2a", 0.415, 0.5216, 0.5992], ["H", "2a", 0.4936, 0.6599, 0.3043], ["O", "2a", 0.2823, 0.6023, 0.7392], ["O", "2a", 0.4332, 0.3469, 0.1346], ["N", "2a", 0.0569, 0.9349, 0.7764]], "relaxed_in": "r²SCAN+rVV10", "before_relaxation": {"source": "a measured one from the Crystallography Open Database", "space_group": "P2_1", "cell": {"a": 6.577, "b": 4.888, "c": 18.221, "beta": 98.32}, "sites": [["C", "2a", 0.0351, 0, 0.0917], ["C", "2a", 0.0489, 0.6838, 0.3801], ["C", "2a", 0.0685, 0.1457, 0.833], ["C", "2a", 0.0833, 0.825, 0.152], ["C", "2a", 0.1016, 0.8796, 0.4345], ["C", "2a", 0.129, 0.3874, 0.2759], ["C", "2a", 0.1547, 0.4952, 0.9523], ["C", "2a", 0.1851, 0.6058, 0.334], ["C", "2a", 0.239, 0.8126, 0.7799], ["C", "2a", 0.2587, 0.1428, 0.8762], ["C", "2a", 0.294, 0.9983, 0.4425], ["C", "2a", 0.3056, 0.3163, 0.9365], ["C", "2a", 0.3769, 0.7261, 0.3421], ["C", "2a", 0.3826, 0.935, 0.8463], ["C", "2a", 0.4297, 0.9223, 0.3963], ["H", "2a", 0.0056, 0.9321, 0.4661], ["H", "2a", 0.0836, 0.1025, 0.6253], ["H", "2a", 0.1091, 0.2119, 0.3011], ["H", "2a", 0.1357, 0.1265, 0.0804], ["H", "2a", 0.1817, 0.6153, 0.9935], ["H", "2a", 0.2146, 0.8284, 0.1815], ["H", "2a", 0.2449, 0.3634, 0.2473], ["H", "2a", 0.3316, 0.1317, 0.4799], ["H", "2a", 0.4371, 0.3125, 0.966], ["H", "2a", 0.4383, 0.5048, 0.5987], ["H", "2a", 0.4729, 0.6742, 0.3104], ["O", "2a", 0.2792, 0.6302, 0.7385], ["O", "2a", 0.4417, 0.3639, 0.1344], ["N", "2a", 0.0553, 0.9487, 0.7752]]}}, "values": {"formation_energy_eV_per_atom": -0.108, "energy_above_hull_meV_per_atom": 210, "cohesive_energy_eV_per_atom": 5.34, "band_gap_eV": 1.94, "gap_is_direct": false, "least_direct_gap_eV": 2.02, "density_g_per_cm3": 1.44, "volume_Å3_per_atom": 9.46, "magnetic_order": "none", "covalent_groups_of_non_metals_per_formula_unit": {"C15H11NO2": 1}, "dimensions_of_bonding": 0, "is_polar": true, "nearest_neighbours_Å": {"C–H": 1.08, "C–O": 1.21, "C–N": 1.37, "C–C": 1.38}, "neighbours": {"C1, C2, C4, C5, C7, C11, C12, C13 and C15": "1 H at 1.08 to 1.09 Å and 2 C at 1.38 to 1.40 Å (C–C–C 117 to 123°)", "C3": "2 C at 1.38 and 1.41 Å and 1 N at 1.40 Å", "C6": "2 H at 1.09 Å (108° apart), 1 N at 1.46 Å and 1 C at 1.51 Å (N–C–C 113°)", "C8 and C10": "3 C at 1.39 to 1.51 Å", "C9": "1 O at 1.21 Å, 1 N at 1.37 Å (O–C–N 128°) and 1 C at 1.56 Å", "C14": "1 O at 1.21 Å and 2 C at 1.45 and 1.56 Å", "H1, H2, H3, H4, H5, H6, H7, H8, H9, H10 and H11": "1 C at 1.08 to 1.09 Å", "O1 and O2": "1 C at 1.21 Å", "N": "3 C (1 at 1.37, 1 at 1.40 and 1 at 1.46 Å)"}, "lowest_mixture_of_other_formulas": [{"formula": "C", "share_of_atoms": 0.483}, {"formula": "NH3·H2O", "space_group": "Pbca", "share_of_atoms": 0.241, "formation_energy_eV_per_atom": -0.675}, {"formula": "CH4", "space_group": "I-43m", "share_of_atoms": 0.172, "formation_energy_eV_per_atom": -0.258, "structure_is_from": "the Materials Project"}, {"formula": "H2O", "space_group": "R-3", "share_of_atoms": 0.103, "formation_energy_eV_per_atom": -1.067, "structure_is_from": "the Materials Project"}], "energy_above_that_mixture_meV_per_atom": 210}, "measured": ["Measured at 183 K: a = 6.577 Å, b = 4.888 Å, c = 18.221 Å and β = 98.32° (Schutte et al., Acta Crystallographica E, 2012; COD 2233780). The relaxed volume is 5.4% smaller. In the measured cell, the relaxed fractional coordinates put every atom but H within 0.10 Å of its measured place, and every H within 0.26 Å. A measured place of H is often rough, above all where it was found with X-rays, which hardly see H and put it too near the atom that it is bonded to."], "notes_on_the_results": {"notes": ["Its volume ends 5% smaller than in the measured structure from which it began. The calculation leaves out thermal and zero-point expansion.", "The strongest bonds, judged by their lengths, form separate C₁₅H₁₁O₂N groups, and the shortest contact between those is H–O at 2.20 Å. Between atoms other than H it is C–O at 3.09 Å.", "No moments survive from a start with parallel spins.", "The band gap is indirect, from a point near k = (0.47, 0.33, 0.33) to the zone-boundary point k = (0.5, 0, 0). The least direct gap lies at the zone-boundary point k = (0.5, 0, −0.5). Here k is in the reciprocal axes of the conventional cell.", "In our tests on crystals of molecules, so narrow a gap in r²SCAN+rVV10 was typically 25 to 40% narrower than HSE06's, which may itself be too narrow."]}, "run_times": {"relaxation_and_ground_state": ["The learned potential PET-MAD, first guess at the structure, which DFT may not use (58 atoms): 42 s on 4 vCPUs (AMD EPYC).", "r²SCAN+rVV10 single point (58 atoms, 18 k-points, spin-polarised): 15 s on 16 vCPUs (AMD EPYC).", "r²SCAN+rVV10 relaxation, 2 runs (58 atoms): 25 s (80 k-points, 2 steps) and 40 s (18 k-points, 13 steps) on 16 vCPUs (AMD EPYC).", "r²SCAN+rVV10 single point with band energies, 2 runs (58 atoms, 18 k-points): 22 s (bands at 52 k-points) and 28 s (bands at 51 k-points) on 16 vCPUs (AMD EPYC).", "Together these used 37 vCPU-minutes."]}}